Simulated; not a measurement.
{"material": "amorphous Sb₂₃Ga₁₇Se₆₀", "nominal_atomic_percent": {"Ga": 17.0, "Sb": 23.0, "Se": 60.0}, "how_its_cells_were_made": "A learned potential (a NEP) cooled 6 melts of about 100 atoms (starting temperature 1200 K) at 0.7 K/ps, under 0.3 GPa, and another, PET-MAD, annealed them. VASP, in r²SCAN+rVV10 without spin, then relaxed each glass's atoms and volume at 0 K. The melts were cooled under a load, which was chosen to bring six trial glasses near their measured densities. So fast a quench leaves more disorder than a real glass has, and the composition may really crystallise or unmix.", "cell": "Number 2 of 6. One cell's values scatter about the glass's.", "atoms_in_the_cell": {"Ga": 17, "Sb": 23, "Se": 60}, "structure": {"method": "A learned potential's quench, last relaxed in r²SCAN+rVV10 by our DFT code.", "cubic_cell_side_angstrom": 14.277, "positions_angstrom": {"Ga": [[8.32, 1.95, 2.58], [4.05, 6.04, 12.33], [3.55, 5.68, 8.43], [7.09, 12.0, 11.42], [0.91, 9.35, 4.18], [7.03, 5.49, 3.0], [10.12, 13.09, 2.56], [13.04, 5.47, 8.31], [4.93, 12.56, 9.12], [7.68, 7.77, 5.9], [13.96, 13.16, 4.42], [1.09, 7.55, 10.31], [6.66, 4.0, 0.24], [9.67, 11.81, 13.24], [4.78, 8.71, 10.11], [4.5, 9.84, 4.05], [2.35, 12.25, 2.16]], "Sb": [[11.15, 2.73, 6.75], [2.98, 2.63, 13.41], [12.85, 12.43, 0.59], [4.44, 3.37, 6.05], [9.45, 4.38, 9.49], [10.76, 5.3, 2.11], [5.93, 12.08, 1.43], [1.92, 10.03, 7.92], [5.28, 1.7, 9.74], [11.19, 9.73, 5.67], [0.54, 5.19, 14.04], [14.0, 2.04, 11.56], [8.7, 0.59, 8.55], [0.19, 5.83, 3.53], [12.65, 10.11, 11.49], [4.27, 1.85, 2.83], [10.62, 6.49, 12.44], [0.67, 2.47, 6.01], [9.25, 9.31, 8.94], [3.11, 9.54, 0.14], [7.54, 12.14, 5.23], [1.07, 12.72, 10.52], [13.13, 2.17, 1.73]], "Se": [[7.95, 7.2, 8.22], [6.24, 9.93, 5.79], [6.45, 0.87, 3.68], [9.69, 8.69, 11.46], [5.61, 7.79, 12.11], [3.03, 12.35, 7.75], [2.28, 1.56, 11.14], [2.89, 1.37, 6.77], [7.59, 6.19, 0.77], [4.42, 7.83, 7.95], [9.56, 8.09, 4.49], [5.93, 0.11, 7.73], [8.04, 2.09, 0.24], [6.3, 10.59, 9.53], [13.52, 0.25, 6.29], [1.06, 14.15, 2.73], [7.71, 1.97, 10.54], [6.02, 6.39, 4.91], [12.4, 4.23, 3.88], [8.91, 4.1, 3.69], [5.15, 13.47, 11.36], [11.85, 5.15, 10.54], [2.92, 8.19, 4.6], [12.12, 11.86, 3.21], [0.31, 11.43, 12.71], [11.03, 5.34, 7.01], [13.96, 11.09, 9.03], [11.42, 10.27, 14.05], [4.42, 0.89, 0.39], [11.56, 3.6, 0.25], [9.57, 11.71, 6.68], [9.4, 12.49, 10.96], [8.71, 4.86, 12.0], [0.36, 7.21, 8.06], [10.11, 0.82, 3.71], [3.43, 12.16, 14.23], [0.48, 11.2, 5.57], [13.77, 7.81, 12.07], [13.62, 6.88, 1.31], [14.21, 0.88, 13.88], [10.92, 2.05, 9.3], [2.52, 5.08, 6.34], [14.02, 3.22, 8.32], [8.38, 11.36, 2.83], [13.27, 14.21, 10.26], [5.03, 4.24, 2.1], [11.59, 8.71, 8.04], [7.42, 10.91, 13.58], [8.49, 2.42, 6.73], [2.38, 5.47, 10.61], [2.84, 6.33, 0.12], [2.53, 9.55, 10.57], [13.28, 7.96, 4.54], [1.11, 3.58, 1.76], [5.33, 9.44, 1.71], [4.13, 12.22, 3.81], [10.48, 13.75, 0.21], [1.07, 10.19, 1.81], [5.23, 3.86, 12.43], [5.52, 4.14, 8.33]]}}, "density": {"method": "The volume that VASP's r²SCAN+rVV10 gave after the learned potential's quench.", "known_error": "It was about 4% under the measured density in 32 chalcogenide glasses and films.", "g_per_cm3": 4.98}, "thermal_conductivity": {"method": "Calculated by the harmonic theory of Allen and Feldman, in r²SCAN+rVV10 without spin, by our plane-wave PAW DFT code. That relaxed the cell's atoms again at its volume, to 0.003 eV/Å, and found its force constants by perturbation theory, at 420 eV and Γ. They were interpolated to 4×4×4 wavevectors, with the long-ranged forces of the Born charges. A mode's diffusivity sums its couplings to the others by the heat flux, and we gave that sum's delta function a Gaussian's standard deviation of 0.39 meV, which is four spacings of the lower half of the modes. The modes have Bose–Einstein statistics, and the structure is frozen at every temperature. Anharmonicity, the long free paths of sound waves, any electrons' heat and a film's interfaces are left out.", "known_error": "It usually reads low, and it failed its check on changes. For about 35 chalcogenide glasses and films at room temperature, it gave a median of about 0.75 of the measured value, and 0.6 to 1.15 for eight in ten. Most bulk selenides read about 0.7, as did Ge₂Sb₂Te₅, the best-measured film, while one laboratory's films and two Te-rich glasses mostly read high. It followed the changes among bulk Ge–Ga–Se glasses, but among like tellurides it did worse than assuming none. Other temperatures are unchecked, and many such glasses soften or crystallise below 600 K.", "at_300_k_w_per_m_k": 0.172, "along_x_y_and_z_at_300_k_w_per_m_k": [0.188, 0.183, 0.145], "by_temperature_w_per_m_k": {"100 K": 0.151, "150 K": 0.163, "200 K": 0.168, "250 K": 0.171, "300 K": 0.172, "400 K": 0.173, "500 K": 0.174, "600 K": 0.175}}, "dielectric_response": {"method": "Perturbation theory in r²SCAN+rVV10 by our DFT code, on one shifted k-point, with the ions' part from the harmonic modes at Γ. One soft mode can dominate that part in a cell.", "known_error": "These weren't checked against measurements, and defect levels in a quenched cell's gap can inflate them. In 99 chalcogenide cells the electronic constant was a median 6% above that of a method in VASP, and the static one 9%.", "electronic_dielectric_constant": 8.78, "static_dielectric_constant": 18.9, "mean_born_charges_e": {"Ga": 2.56, "Sb": 3.07, "Se": -1.91}}, "run_times": ["r²SCAN+rVV10 relaxation, perturbation theory with a field and Allen–Feldman sums in our DFT code (100 atoms): 3,087 s on 16 vCPUs (AMD EPYC)."]}